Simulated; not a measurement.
{"material": "amorphous B₀.₅Ba₀.₅O₀.₉₁N₀.₂₃ on GaN", "family": "amorphous insulators on GaN and silicon carbide", "design": {"channel": "GaN", "host": "Ba", "guest": "B", "share": 0.5, "nitrogen": 0.2}, "what": "one periodic stack of amorphous B₀.₅Ba₀.₅O₀.₉₁N₀.₂₃ and GaN(0001), with two interfaces", "formula": "Ba28Ga120B28H18N134O58", "method": "Quenched from the melt with the learned potential PET-MAD, and partly relaxed in r²SCAN with the channel's inner planes held. The barriers use this stack's line-up, HSE06 edges for the channel, and dielectric-dependent PBE0 edges for the vibrating glass. The channel is two mirrored halves, whose backs are capped with hydrogen and face each other across a gap.", "check_against_measurements": {"summary": "Barriers for holes were compared with 18 photoemission values from three groups, mostly of simple oxides on GaN. A change of insulator within one group's values was 0.63 eV off, against 1.03 eV for predicting no change, but among the metal oxides alone it was hardly better than predicting no change. Barriers for electrons failed the same check (1.6 eV off, no better than no change), and oxynitrides, the interface's own dipole and the other properties are unchecked.", "properties": {"barrier for holes": {"bar": "missed, with an error in a change of 0.63 eV, where 0.5 was allowed and predicting no change gives 1.03", "least_change_taken_as_resolved": "0.65 eV"}}, "failed": {"barrier for electrons": "an error in a change of 1.63 eV, against a bar of 0.50 and 1.60 for predicting no change"}}, "known_limit": "Against 12 measured cases on GaN and SiC, ten of this method's conduction edges were within about 0.8 eV, as often high as low. MgO's was about 3 eV too low, and that of an oxide of Al and Ti 1.5 eV too high. So a change in the barrier for electrons between insulators was no better than predicting none.", "caveats": ["By our own rule, a cell is partly crystallised if its cations' strongest Bragg peak is over half a perfect crystal's. Glassy ones have 0.15 to 0.4 of it, and some lie between.", "The hybrid's gaps of these glasses can miss those of real films by about 2 eV either way. Silica's is 9.9 eV against a measured 8.9 (Afanas'ev and Stesmans, 2000), and MgO's barriers on GaN are 2.3 eV for holes and 0.1 for electrons, against a measured 1.2 and 2.8 (Supardan and colleagues, 2019)."], "quench_ps": 13.8, "partly_crystallised": false, "strongest_bragg_peak_of_the_cations": 0.158, "barriers_ev": {"electrons": 2.107, "holes": 0.061}, "r2scan_gap_at_one_k_point_ev": 0.474, "largest_force_left_ev_angstrom": 0.493, "structure_from_learned_potential": {"lattice_angstrom": [[9.567, 5.524, 0.0], [-9.567, 5.524, 0.0], [0.0, 0.0, 52.827]], "sites_fractional": [["Ga", 0.0036, 0.5033, 0.523], ["Ga", 0.1604, 0.8293, 0.5346], ["Ga", 0.0014, 0.0108, 0.5322], ["Ga", 0.1697, 0.3326, 0.5302], ["Ga", 0.3431, 0.6701, 0.534], ["Ga", 0.338, 0.1656, 0.5305], ["Ga", 0.5073, 0.5004, 0.5313], ["Ga", 0.6641, 0.8361, 0.5316], ["Ga", 0.5029, 0.0028, 0.5312], ["Ga", 0.6808, 0.3263, 0.5308], ["Ga", 0.8283, 0.6633, 0.53], ["Ga", 0.8217, 0.1786, 0.531], ["N", 0.1734, 0.6696, 0.5197], ["N", 0.3287, 0.9931, 0.5204], ["N", 0.1711, 0.1673, 0.5188], ["N", 0.3374, 0.4988, 0.52], ["N", 0.5003, 0.8361, 0.5187], ["N", 0.5099, 0.3325, 0.5202], ["N", 0.6667, 0.6707, 0.5186], ["N", 0.8327, 0.0094, 0.5211], ["N", 0.657, 0.1589, 0.5149], ["N", 0.8357, 0.5017, 0.5175], ["N", 0.996, 0.8371, 0.5209], ["N", 0.0018, 0.3337, 0.5186], ["Ga", 0.1712, 0.6705, 0.4819], ["Ga", 0.3334, 0.9987, 0.4828], ["Ga", 0.1672, 0.1661, 0.4818], ["Ga", 0.3345, 0.5008, 0.4826], ["Ga", 0.5004, 0.8344, 0.4822], ["Ga", 0.5014, 0.333, 0.4825], ["Ga", 0.6661, 0.6676, 0.4818], ["Ga", 0.8326, 0.0008, 0.4829], ["Ga", 0.665, 0.1651, 0.48], ["Ga", 0.8312, 0.4998, 0.4805], ["Ga", 0.0003, 0.8345, 0.4829], ["Ga", 0.9998, 0.3308, 0.481], ["N", 0.0, 0.5, 0.4698], ["N", 0.1667, 0.8333, 0.4698], ["N", 0.0, 0.0, 0.4698], ["N", 0.1667, 0.3333, 0.4698], ["N", 0.3333, 0.6667, 0.4698], ["N", 0.3333, 0.1667, 0.4698], ["N", 0.5, 0.5, 0.4698], ["N", 0.6667, 0.8333, 0.4698], ["N", 0.5, 0.0, 0.4698], ["N", 0.6667, 0.3333, 0.4698], ["N", 0.8333, 0.6667, 0.4698], ["N", 0.8333, 0.1667, 0.4698], ["Ga", 0.0, 0.5, 0.4328], ["Ga", 0.1667, 0.8333, 0.4328], ["Ga", 0.0, 0.0, 0.4328], ["Ga", 0.1667, 0.3333, 0.4328], ["Ga", 0.3333, 0.6667, 0.4328], ["Ga", 0.3333, 0.1667, 0.4328], ["Ga", 0.5, 0.5, 0.4328], ["Ga", 0.6667, 0.8333, 0.4328], ["Ga", 0.5, 0.0, 0.4328], ["Ga", 0.6667, 0.3333, 0.4328], ["Ga", 0.8333, 0.6667, 0.4328], ["Ga", 0.8333, 0.1667, 0.4328], ["N", 0.1667, 0.6667, 0.4207], ["N", 0.3333, 1.0, 0.4207], ["N", 0.1667, 0.1667, 0.4207], ["N", 0.3333, 0.5, 0.4207], ["N", 0.5, 0.8333, 0.4207], ["N", 0.5, 0.3333, 0.4207], ["N", 0.6667, 0.6667, 0.4207], ["N", 0.8333, 1.0, 0.4207], ["N", 0.6667, 0.1667, 0.4207], ["N", 0.8333, 0.5, 0.4207], ["N", 0.0, 0.8333, 0.4207], ["N", 1.0, 0.3333, 0.4207], ["Ga", 0.1667, 0.6667, 0.3836], ["Ga", 0.3333, 1.0, 0.3836], ["Ga", 0.1667, 0.1667, 0.3836], ["Ga", 0.3333, 0.5, 0.3836], ["Ga", 0.5, 0.8333, 0.3836], ["Ga", 0.5, 0.3333, 0.3836], ["Ga", 0.6667, 0.6667, 0.3836], ["Ga", 0.8333, 1.0, 0.3836], ["Ga", 0.6667, 0.1667, 0.3836], ["Ga", 0.8333, 0.5, 0.3836], ["Ga", 0.0, 0.8333, 0.3836], ["Ga", 1.0, 0.3333, 0.3836], ["N", 0.0, 0.5, 0.3715], ["N", 0.1667, 0.8333, 0.3715], ["N", 0.0, 0.0, 0.3715], ["N", 0.1667, 0.3333, 0.3715], ["N", 0.3333, 0.6667, 0.3715], ["N", 0.3333, 0.1667, 0.3715], ["N", 0.5, 0.5, 0.3715], ["N", 0.6667, 0.8333, 0.3715], ["N", 0.5, 0.0, 0.3715], ["N", 0.6667, 0.3333, 0.3715], ["N", 0.8333, 0.6667, 0.3715], ["N", 0.8333, 0.1667, 0.3715], ["Ga", 0.0, 0.5, 0.3345], ["Ga", 0.1667, 0.8333, 0.3345], ["Ga", 0.0, 0.0, 0.3345], ["Ga", 0.1667, 0.3333, 0.3345], ["Ga", 0.3333, 0.6667, 0.3345], ["Ga", 0.3333, 0.1667, 0.3345], ["Ga", 0.5, 0.5, 0.3345], ["Ga", 0.6667, 0.8333, 0.3345], ["Ga", 0.5, 0.0, 0.3345], ["Ga", 0.6667, 0.3333, 0.3345], ["Ga", 0.8333, 0.6667, 0.3345], ["Ga", 0.8333, 0.1667, 0.3345], ["N", 0.1667, 0.6667, 0.3224], ["N", 0.3333, 1.0, 0.3224], ["N", 0.1667, 0.1667, 0.3224], ["N", 0.3333, 0.5, 0.3224], ["N", 0.5, 0.8333, 0.3224], ["N", 0.5, 0.3333, 0.3224], ["N", 0.6667, 0.6667, 0.3224], ["N", 0.8333, 1.0, 0.3224], ["N", 0.6667, 0.1667, 0.3224], ["N", 0.8333, 0.5, 0.3224], ["N", 0.0, 0.8333, 0.3224], ["N", 1.0, 0.3333, 0.3224], ["H", 0.3333, 1.0, 0.303], ["H", 0.1667, 0.1667, 0.303], ["H", 0.3333, 0.5, 0.303], ["H", 0.5, 0.8333, 0.303], ["H", 0.6667, 0.6667, 0.303], ["H", 0.6667, 0.1667, 0.303], ["H", 0.8333, 0.5, 0.303], ["H", 0.0, 0.8333, 0.303], ["H", 1.0, 0.3333, 0.303], ["Ga", 0.0056, 0.5085, 0.0034], ["Ga", 0.168, 0.8302, 0.0006], ["Ga", 0.0022, 0.9962, 0.9977], ["Ga", 0.1644, 0.3322, 0.0009], ["Ga", 0.3399, 0.6657, 0.0003], ["Ga", 0.3346, 0.1743, 0.9992], ["Ga", 0.5014, 0.505, 0.9985], ["Ga", 0.6726, 0.8392, 0.9999], ["Ga", 0.5005, 0.0029, 0.0012], ["Ga", 0.6743, 0.3322, 0.0016], ["Ga", 0.8217, 0.653, 0.9985], ["Ga", 0.8319, 0.1595, 0.0004], ["N", 0.1775, 0.6707, 0.0136], ["N", 0.3322, 0.0046, 0.0106], ["N", 0.1657, 0.1653, 0.0118], ["N", 0.3323, 0.4973, 0.0127], ["N", 0.5033, 0.8369, 0.0117], ["N", 0.5061, 0.3376, 0.0107], ["N", 0.6642, 0.6686, 0.0115], ["N", 0.8406, 0.0, 0.0125], ["N", 0.668, 0.1645, 0.0139], ["N", 0.8343, 0.4985, 0.0134], ["N", 0.9957, 0.8244, 0.0103], ["N", 0.9977, 0.3329, 0.0109], ["Ga", 0.1691, 0.6679, 0.05], ["Ga", 0.3331, 0.001, 0.0489], ["Ga", 0.166, 0.1656, 0.0489], ["Ga", 0.3336, 0.4999, 0.0494], ["Ga", 0.5007, 0.8337, 0.0491], ["Ga", 0.5007, 0.3343, 0.0487], ["Ga", 0.6663, 0.6668, 0.0487], ["Ga", 0.8347, 0.9998, 0.0492], ["Ga", 0.6672, 0.1665, 0.05], ["Ga", 0.833, 0.5004, 0.0499], ["Ga", 0.9987, 0.832, 0.0482], ["Ga", 0.9996, 0.3325, 0.0491], ["N", 0.0, 0.5, 0.0613], ["N", 0.1667, 0.8333, 0.0613], ["N", 0.0, 0.0, 0.0613], ["N", 0.1667, 0.3333, 0.0613], ["N", 0.3333, 0.6667, 0.0613], ["N", 0.3333, 0.1667, 0.0613], ["N", 0.5, 0.5, 0.0613], ["N", 0.6667, 0.8333, 0.0613], ["N", 0.5, 0.0, 0.0613], ["N", 0.6667, 0.3333, 0.0613], ["N", 0.8333, 0.6667, 0.0613], ["N", 0.8333, 0.1667, 0.0613], ["Ga", 0.0, 0.5, 0.0983], ["Ga", 0.1667, 0.8333, 0.0983], ["Ga", 0.0, 0.0, 0.0983], ["Ga", 0.1667, 0.3333, 0.0983], ["Ga", 0.3333, 0.6667, 0.0983], ["Ga", 0.3333, 0.1667, 0.0983], ["Ga", 0.5, 0.5, 0.0983], ["Ga", 0.6667, 0.8333, 0.0983], ["Ga", 0.5, 0.0, 0.0983], ["Ga", 0.6667, 0.3333, 0.0983], ["Ga", 0.8333, 0.6667, 0.0983], ["Ga", 0.8333, 0.1667, 0.0983], ["N", 0.1667, 0.6667, 0.1104], ["N", 0.3333, 1.0, 0.1104], ["N", 0.1667, 0.1667, 0.1104], ["N", 0.3333, 0.5, 0.1104], ["N", 0.5, 0.8333, 0.1104], ["N", 0.5, 0.3333, 0.1104], ["N", 0.6667, 0.6667, 0.1104], ["N", 0.8333, 1.0, 0.1104], ["N", 0.6667, 0.1667, 0.1104], ["N", 0.8333, 0.5, 0.1104], ["N", 0.0, 0.8333, 0.1104], ["N", 1.0, 0.3333, 0.1104], ["Ga", 0.1667, 0.6667, 0.1475], ["Ga", 0.3333, 1.0, 0.1475], ["Ga", 0.1667, 0.1667, 0.1475], ["Ga", 0.3333, 0.5, 0.1475], ["Ga", 0.5, 0.8333, 0.1475], ["Ga", 0.5, 0.3333, 0.1475], ["Ga", 0.6667, 0.6667, 0.1475], ["Ga", 0.8333, 1.0, 0.1475], ["Ga", 0.6667, 0.1667, 0.1475], ["Ga", 0.8333, 0.5, 0.1475], ["Ga", 0.0, 0.8333, 0.1475], ["Ga", 1.0, 0.3333, 0.1475], ["N", 0.0, 0.5, 0.1596], ["N", 0.1667, 0.8333, 0.1596], ["N", 0.0, 0.0, 0.1596], ["N", 0.1667, 0.3333, 0.1596], ["N", 0.3333, 0.6667, 0.1596], ["N", 0.3333, 0.1667, 0.1596], ["N", 0.5, 0.5, 0.1596], ["N", 0.6667, 0.8333, 0.1596], ["N", 0.5, 0.0, 0.1596], ["N", 0.6667, 0.3333, 0.1596], ["N", 0.8333, 0.6667, 0.1596], ["N", 0.8333, 0.1667, 0.1596], ["Ga", 0.0, 0.5, 0.1967], ["Ga", 0.1667, 0.8333, 0.1967], ["Ga", 0.0, 0.0, 0.1967], ["Ga", 0.1667, 0.3333, 0.1967], ["Ga", 0.3333, 0.6667, 0.1967], ["Ga", 0.3333, 0.1667, 0.1967], ["Ga", 0.5, 0.5, 0.1967], ["Ga", 0.6667, 0.8333, 0.1967], ["Ga", 0.5, 0.0, 0.1967], ["Ga", 0.6667, 0.3333, 0.1967], ["Ga", 0.8333, 0.6667, 0.1967], ["Ga", 0.8333, 0.1667, 0.1967], ["N", 0.1667, 0.6667, 0.2088], ["N", 0.3333, 1.0, 0.2088], ["N", 0.1667, 0.1667, 0.2088], ["N", 0.3333, 0.5, 0.2088], ["N", 0.5, 0.8333, 0.2088], ["N", 0.5, 0.3333, 0.2088], ["N", 0.6667, 0.6667, 0.2088], ["N", 0.8333, 1.0, 0.2088], ["N", 0.6667, 0.1667, 0.2088], ["N", 0.8333, 0.5, 0.2088], ["N", 0.0, 0.8333, 0.2088], ["N", 1.0, 0.3333, 0.2088], ["H", 0.3333, 1.0, 0.2281], ["H", 0.1667, 0.1667, 0.2281], ["H", 0.3333, 0.5, 0.2281], ["H", 0.5, 0.8333, 0.2281], ["H", 0.6667, 0.6667, 0.2281], ["H", 0.6667, 0.1667, 0.2281], ["H", 0.8333, 0.5, 0.2281], ["H", 0.0, 0.8333, 0.2281], ["H", 1.0, 0.3333, 0.2281], ["N", 0.1337, 0.9015, 0.8828], ["B", 0.7393, 0.986, 0.9524], ["Ba", 0.1555, 0.1086, 0.6371], ["Ba", 0.65, 0.1959, 0.8201], ["Ba", 0.5882, 0.3864, 0.9372], ["B", 0.2475, 0.9946, 0.8943], ["B", 0.0788, 0.8126, 0.6518], ["O", 0.9552, 0.9661, 0.891], ["O", 0.6783, 0.5616, 0.6035], ["Ba", 0.9938, 0.4269, 0.5893], ["Ba", 0.1258, 0.1349, 0.9272], ["O", 0.4999, 0.7056, 0.8504], ["O", 0.3477, 0.0779, 0.9087], ["O", 0.1256, 0.3444, 0.7155], ["O", 0.2307, 0.9154, 0.7728], ["B", 0.6476, 0.8939, 0.732], ["B", 0.0627, 0.1865, 0.5784], ["Ba", 0.9402, 0.7703, 0.9393], ["N", 0.7822, 0.6904, 0.8157], ["O", 0.4797, 0.6545, 0.927], ["Ba", 0.3966, 0.8539, 0.9306], ["N", 0.8991, 0.1937, 0.8946], ["O", 0.3735, 0.6711, 0.9652], ["B", 0.8705, 0.0401, 0.6591], ["O", 0.355, 0.4076, 0.7755], ["O", 0.3476, 0.2596, 0.6738], ["Ba", 0.0557, 0.1917, 0.8469], ["O", 0.6938, 0.8643, 0.965], ["O", 0.9641, 0.6264, 0.8117], ["O", 0.8771, 0.9442, 0.6428], ["B", 0.6675, 0.5526, 0.5779], ["O", 0.5279, 0.3427, 0.7238], ["N", 0.3932, 0.2491, 0.6108], ["B", 0.1214, 0.6718, 0.9557], ["B", 0.2458, 0.4351, 0.7793], ["O", 0.7914, 0.609, 0.5638], ["O", 0.3315, 0.1473, 0.5655], ["O", 0.5486, 0.0528, 0.5659], ["O", 0.2515, 0.5484, 0.7667], ["N", 0.7755, 0.2777, 0.5581], ["Ba", 0.9347, 0.8068, 0.5949], ["B", 0.8228, 0.5854, 0.8068], ["B", 0.6701, 0.1544, 0.9647], ["O", 0.8183, 0.3649, 0.8974], ["B", 0.437, 0.6109, 0.9509], ["N", 0.4072, 0.5029, 0.6568], ["O", 0.8559, 0.2916, 0.8563], ["O", 0.5536, 0.0509, 0.7639], ["B", 0.4176, 0.751, 0.845], ["Ba", 0.9467, 0.6337, 0.7042], ["B", 0.3868, 0.3836, 0.6658], ["O", 0.6614, 0.5528, 0.6995], ["O", 0.9986, 0.6628, 0.6529], ["O", 0.5229, 0.7815, 0.605], ["O", 0.3404, 0.2392, 0.9644], ["Ba", 0.3284, 0.7867, 0.7442], ["N", 0.7349, 0.9842, 0.9247], ["N", 0.7374, 0.009, 0.7455], ["Ba", 0.4423, 0.2138, 0.7674], ["Ba", 0.9684, 0.4503, 0.7788], ["Ba", 0.1394, 0.4305, 0.6663], ["O", 0.5308, 0.0504, 0.9656], ["O", 0.7876, 0.1737, 0.7803], ["B", 0.8522, 0.2858, 0.8821], ["O", 0.4008, 0.1513, 0.8229], ["O", 0.5392, 0.4956, 0.5658], ["Ba", 0.8222, 0.5143, 0.8576], ["Ba", 0.512, 0.5026, 0.8162], ["O", 0.6775, 0.2, 0.6006], ["B", 0.8651, 0.8295, 0.8179], ["Ba", 0.4138, 0.5044, 0.728], ["Ba", 0.3221, 0.8599, 0.5988], ["B", 0.663, 0.178, 0.5751], ["O", 0.7666, 0.5916, 0.9657], ["O", 0.6916, 0.3571, 0.6911], ["O", 0.1475, 0.6118, 0.6263], ["O", 0.7042, 0.294, 0.9666], ["O", 0.1301, 0.8704, 0.6287], ["O", 0.3403, 0.8007, 0.8405], ["B", 0.3693, 0.2039, 0.5876], ["Ba", 0.9674, 0.3783, 0.9363], ["O", 0.9179, 0.4356, 0.6366], ["Ba", 0.6733, 0.7771, 0.8896], ["N", 0.4479, 0.4917, 0.9623], ["O", 0.0328, 0.2015, 0.6028], ["O", 0.5514, 0.3368, 0.851], ["O", 0.087, 0.8824, 0.6731], ["B", 0.6885, 0.078, 0.7637], ["O", 0.9899, 0.1464, 0.6705], ["O", 0.3059, 0.2619, 0.8489], ["O", 0.1845, 0.8066, 0.9657], ["O", 0.6469, 0.827, 0.5666], ["O", 0.1725, 0.5769, 0.7074], ["N", 0.5584, 0.7875, 0.7184], ["O", 0.123, 0.7942, 0.5681], ["O", 0.0278, 0.5576, 0.9696], ["B", 0.3236, 0.3572, 0.9635], ["O", 0.1167, 0.8502, 0.7323], ["O", 0.1424, 0.3111, 0.5651], ["O", 0.1882, 0.3366, 0.964], ["N", 0.3761, 0.6865, 0.5683], ["O", 0.7421, 0.0281, 0.6631], ["O", 0.8804, 0.7264, 0.8875], ["O", 0.1325, 0.6568, 0.9306], ["B", 0.5139, 0.765, 0.5787], ["Ba", 0.9782, 0.0973, 0.7753], ["Ba", 0.7475, 0.0113, 0.6086], ["B", 0.8161, 0.089, 0.9094], ["B", 0.9871, 0.8643, 0.8858], ["Ba", 0.6444, 0.3554, 0.6363], ["O", 0.1677, 0.0661, 0.7519], ["B", 0.166, 0.939, 0.7528], ["Ba", 0.175, 0.8928, 0.8209], ["O", 0.1329, 0.3494, 0.7947], ["Ba", 0.3885, 0.4991, 0.6037], ["Ba", 0.6369, 0.7394, 0.6729], ["Ba", 0.7758, 0.1875, 0.704], ["O", 0.9622, 0.4191, 0.7288], ["O", 0.0065, 0.0533, 0.5676], ["B", 0.0896, 0.4469, 0.7189], ["B", 0.0228, 0.5714, 0.6376], ["N", 0.7837, 0.1244, 0.9644], ["B", 0.6236, 0.4133, 0.7048], ["B", 0.4164, 0.2451, 0.8423], ["O", 0.0142, 0.9923, 0.9634], ["N", 0.9531, 0.9653, 0.8198], ["Ba", 0.1414, 0.0847, 0.7047], ["N", 0.7216, 0.4459, 0.8]]}, "structure_after_r2scan": {"lattice_angstrom": [[9.567, 5.524, 0.0], [-9.567, 5.524, 0.0], [0.0, 0.0, 52.827]], "sites_fractional": [["Ga", 0.002, 0.5028, 0.5243], ["Ga", 0.1586, 0.8291, 0.5344], ["Ga", 0.9999, 0.008, 0.5317], ["Ga", 0.1658, 0.3301, 0.5311], ["Ga", 0.3421, 0.6701, 0.5342], ["Ga", 0.3364, 0.1655, 0.5306], ["Ga", 0.5046, 0.4997, 0.5318], ["Ga", 0.6629, 0.8363, 0.5321], ["Ga", 0.5016, 0.0027, 0.5315], ["Ga", 0.6782, 0.3252, 0.5311], ["Ga", 0.8254, 0.6618, 0.5305], ["Ga", 0.8203, 0.1777, 0.5312], ["N", 0.1718, 0.6689, 0.5199], ["N", 0.328, 0.9938, 0.5203], ["N", 0.1699, 0.1672, 0.5188], ["N", 0.3341, 0.4966, 0.5203], ["N", 0.4999, 0.8365, 0.5188], ["N", 0.5082, 0.3325, 0.5203], ["N", 0.6642, 0.67, 0.5188], ["N", 0.8313, 0.0086, 0.5208], ["N", 0.656, 0.1587, 0.5149], ["N", 0.8339, 0.5007, 0.5178], ["N", 0.9933, 0.8347, 0.5205], ["N", 0.9998, 0.3331, 0.5187], ["Ga", 0.1706, 0.6699, 0.4822], ["Ga", 0.3334, 0.9987, 0.4829], ["Ga", 0.1672, 0.1665, 0.482], ["Ga", 0.3339, 0.5002, 0.483], ["Ga", 0.5005, 0.8347, 0.4825], ["Ga", 0.5015, 0.3332, 0.4827], ["Ga", 0.6658, 0.6676, 0.4821], ["Ga", 0.8321, 0.0008, 0.483], ["Ga", 0.6648, 0.165, 0.4801], ["Ga", 0.8315, 0.4998, 0.4809], ["Ga", 0.9996, 0.834, 0.4829], ["Ga", 0.9999, 0.3313, 0.4813], ["N", 0.0, 0.5, 0.4698], ["N", 0.1667, 0.8333, 0.4698], ["N", 0.0, 0.0, 0.4698], ["N", 0.1667, 0.3333, 0.4698], ["N", 0.3333, 0.6667, 0.4698], ["N", 0.3333, 0.1667, 0.4698], ["N", 0.5, 0.5, 0.4698], ["N", 0.6667, 0.8333, 0.4698], ["N", 0.5, 0.0, 0.4698], ["N", 0.6667, 0.3333, 0.4698], ["N", 0.8333, 0.6667, 0.4698], ["N", 0.8333, 0.1667, 0.4698], ["Ga", 0.0, 0.5, 0.4328], ["Ga", 0.1667, 0.8333, 0.4328], ["Ga", 0.0, 0.0, 0.4328], ["Ga", 0.1667, 0.3333, 0.4328], ["Ga", 0.3333, 0.6667, 0.4328], ["Ga", 0.3333, 0.1667, 0.4328], ["Ga", 0.5, 0.5, 0.4328], ["Ga", 0.6667, 0.8333, 0.4328], ["Ga", 0.5, 0.0, 0.4328], ["Ga", 0.6667, 0.3333, 0.4328], ["Ga", 0.8333, 0.6667, 0.4328], ["Ga", 0.8333, 0.1667, 0.4328], ["N", 0.1667, 0.6667, 0.4207], ["N", 0.3333, 1.0, 0.4207], ["N", 0.1667, 0.1667, 0.4207], ["N", 0.3333, 0.5, 0.4207], ["N", 0.5, 0.8333, 0.4207], ["N", 0.5, 0.3333, 0.4207], ["N", 0.6667, 0.6667, 0.4207], ["N", 0.8333, 1.0, 0.4207], ["N", 0.6667, 0.1667, 0.4207], ["N", 0.8333, 0.5, 0.4207], ["N", 0.0, 0.8333, 0.4207], ["N", 1.0, 0.3333, 0.4207], ["Ga", 0.1667, 0.6667, 0.3836], ["Ga", 0.3333, 1.0, 0.3836], ["Ga", 0.1667, 0.1667, 0.3836], ["Ga", 0.3333, 0.5, 0.3836], ["Ga", 0.5, 0.8333, 0.3836], ["Ga", 0.5, 0.3333, 0.3836], ["Ga", 0.6667, 0.6667, 0.3836], ["Ga", 0.8333, 1.0, 0.3836], ["Ga", 0.6667, 0.1667, 0.3836], ["Ga", 0.8333, 0.5, 0.3836], ["Ga", 0.0, 0.8333, 0.3836], ["Ga", 1.0, 0.3333, 0.3836], ["N", 0.0, 0.5, 0.3715], ["N", 0.1667, 0.8333, 0.3715], ["N", 0.0, 0.0, 0.3715], ["N", 0.1667, 0.3333, 0.3715], ["N", 0.3333, 0.6667, 0.3715], ["N", 0.3333, 0.1667, 0.3715], ["N", 0.5, 0.5, 0.3715], ["N", 0.6667, 0.8333, 0.3715], ["N", 0.5, 0.0, 0.3715], ["N", 0.6667, 0.3333, 0.3715], ["N", 0.8333, 0.6667, 0.3715], ["N", 0.8333, 0.1667, 0.3715], ["Ga", 0.0, 0.5, 0.3345], ["Ga", 0.1667, 0.8333, 0.3345], ["Ga", 0.0, 0.0, 0.3345], ["Ga", 0.1667, 0.3333, 0.3345], ["Ga", 0.3333, 0.6667, 0.3345], ["Ga", 0.3333, 0.1667, 0.3345], ["Ga", 0.5, 0.5, 0.3345], ["Ga", 0.6667, 0.8333, 0.3345], ["Ga", 0.5, 0.0, 0.3345], ["Ga", 0.6667, 0.3333, 0.3345], ["Ga", 0.8333, 0.6667, 0.3345], ["Ga", 0.8333, 0.1667, 0.3345], ["N", 0.1667, 0.6667, 0.3224], ["N", 0.3333, 1.0, 0.3224], ["N", 0.1667, 0.1667, 0.3224], ["N", 0.3333, 0.5, 0.3224], ["N", 0.5, 0.8333, 0.3224], ["N", 0.5, 0.3333, 0.3224], ["N", 0.6667, 0.6667, 0.3224], ["N", 0.8333, 1.0, 0.3224], ["N", 0.6667, 0.1667, 0.3224], ["N", 0.8333, 0.5, 0.3224], ["N", 0.0, 0.8333, 0.3224], ["N", 1.0, 0.3333, 0.3224], ["H", 0.3333, 1.0, 0.303], ["H", 0.1667, 0.1667, 0.303], ["H", 0.3333, 0.5, 0.303], ["H", 0.5, 0.8333, 0.303], ["H", 0.6667, 0.6667, 0.303], ["H", 0.6667, 0.1667, 0.303], ["H", 0.8333, 0.5, 0.303], ["H", 0.0, 0.8333, 0.303], ["H", 1.0, 0.3333, 0.303], ["Ga", 0.0066, 0.5093, 0.0029], ["Ga", 0.1698, 0.8313, 0.0005], ["Ga", 0.0073, 0.005, 0.9968], ["Ga", 0.1688, 0.3346, 1.0], ["Ga", 0.3414, 0.6669, 0.0003], ["Ga", 0.3371, 0.1753, 0.9983], ["Ga", 0.504, 0.5061, 0.9986], ["Ga", 0.6746, 0.8418, 0.9997], ["Ga", 0.5022, 0.005, 0.0009], ["Ga", 0.6746, 0.3344, 0.0009], ["Ga", 0.8251, 0.6573, 0.9991], ["Ga", 0.8331, 0.1617, 0.9997], ["N", 0.1782, 0.6713, 0.0136], ["N", 0.3338, 0.0058, 0.0107], ["N", 0.1707, 0.1695, 0.0119], ["N", 0.3347, 0.4991, 0.0128], ["N", 0.5048, 0.8389, 0.0118], ["N", 0.5073, 0.3388, 0.011], ["N", 0.6657, 0.6711, 0.0118], ["N", 0.8428, 0.0033, 0.0123], ["N", 0.6698, 0.1672, 0.0137], ["N", 0.8359, 0.4998, 0.0134], ["N", 0.9989, 0.8298, 0.0101], ["N", 0.0009, 0.3343, 0.0106], ["Ga", 0.1691, 0.6678, 0.0499], ["Ga", 0.3334, 0.0015, 0.0487], ["Ga", 0.1667, 0.1663, 0.0486], ["Ga", 0.3335, 0.4998, 0.0492], ["Ga", 0.5009, 0.8341, 0.0489], ["Ga", 0.5008, 0.3343, 0.0485], ["Ga", 0.666, 0.6671, 0.0488], ["Ga", 0.8351, 0.0004, 0.0489], ["Ga", 0.6674, 0.1669, 0.0498], ["Ga", 0.8329, 0.5001, 0.0497], ["Ga", 0.999, 0.833, 0.0479], ["Ga", 0.0, 0.3326, 0.0487], ["N", 0.0, 0.5, 0.0613], ["N", 0.1667, 0.8333, 0.0613], ["N", 0.0, 0.0, 0.0613], ["N", 0.1667, 0.3333, 0.0613], ["N", 0.3333, 0.6667, 0.0613], ["N", 0.3333, 0.1667, 0.0613], ["N", 0.5, 0.5, 0.0613], ["N", 0.6667, 0.8333, 0.0613], ["N", 0.5, 0.0, 0.0613], ["N", 0.6667, 0.3333, 0.0613], ["N", 0.8333, 0.6667, 0.0613], ["N", 0.8333, 0.1667, 0.0613], ["Ga", 0.0, 0.5, 0.0983], ["Ga", 0.1667, 0.8333, 0.0983], ["Ga", 0.0, 0.0, 0.0983], ["Ga", 0.1667, 0.3333, 0.0983], ["Ga", 0.3333, 0.6667, 0.0983], ["Ga", 0.3333, 0.1667, 0.0983], ["Ga", 0.5, 0.5, 0.0983], ["Ga", 0.6667, 0.8333, 0.0983], ["Ga", 0.5, 0.0, 0.0983], ["Ga", 0.6667, 0.3333, 0.0983], ["Ga", 0.8333, 0.6667, 0.0983], ["Ga", 0.8333, 0.1667, 0.0983], ["N", 0.1667, 0.6667, 0.1104], ["N", 0.3333, 1.0, 0.1104], ["N", 0.1667, 0.1667, 0.1104], ["N", 0.3333, 0.5, 0.1104], ["N", 0.5, 0.8333, 0.1104], ["N", 0.5, 0.3333, 0.1104], ["N", 0.6667, 0.6667, 0.1104], ["N", 0.8333, 1.0, 0.1104], ["N", 0.6667, 0.1667, 0.1104], ["N", 0.8333, 0.5, 0.1104], ["N", 0.0, 0.8333, 0.1104], ["N", 1.0, 0.3333, 0.1104], ["Ga", 0.1667, 0.6667, 0.1475], ["Ga", 0.3333, 1.0, 0.1475], ["Ga", 0.1667, 0.1667, 0.1475], ["Ga", 0.3333, 0.5, 0.1475], ["Ga", 0.5, 0.8333, 0.1475], ["Ga", 0.5, 0.3333, 0.1475], ["Ga", 0.6667, 0.6667, 0.1475], ["Ga", 0.8333, 1.0, 0.1475], ["Ga", 0.6667, 0.1667, 0.1475], ["Ga", 0.8333, 0.5, 0.1475], ["Ga", 0.0, 0.8333, 0.1475], ["Ga", 1.0, 0.3333, 0.1475], ["N", 0.0, 0.5, 0.1596], ["N", 0.1667, 0.8333, 0.1596], ["N", 0.0, 0.0, 0.1596], ["N", 0.1667, 0.3333, 0.1596], ["N", 0.3333, 0.6667, 0.1596], ["N", 0.3333, 0.1667, 0.1596], ["N", 0.5, 0.5, 0.1596], ["N", 0.6667, 0.8333, 0.1596], ["N", 0.5, 0.0, 0.1596], ["N", 0.6667, 0.3333, 0.1596], ["N", 0.8333, 0.6667, 0.1596], ["N", 0.8333, 0.1667, 0.1596], ["Ga", 0.0, 0.5, 0.1967], ["Ga", 0.1667, 0.8333, 0.1967], ["Ga", 0.0, 0.0, 0.1967], ["Ga", 0.1667, 0.3333, 0.1967], ["Ga", 0.3333, 0.6667, 0.1967], ["Ga", 0.3333, 0.1667, 0.1967], ["Ga", 0.5, 0.5, 0.1967], ["Ga", 0.6667, 0.8333, 0.1967], ["Ga", 0.5, 0.0, 0.1967], ["Ga", 0.6667, 0.3333, 0.1967], ["Ga", 0.8333, 0.6667, 0.1967], ["Ga", 0.8333, 0.1667, 0.1967], ["N", 0.1667, 0.6667, 0.2088], ["N", 0.3333, 1.0, 0.2088], ["N", 0.1667, 0.1667, 0.2088], ["N", 0.3333, 0.5, 0.2088], ["N", 0.5, 0.8333, 0.2088], ["N", 0.5, 0.3333, 0.2088], ["N", 0.6667, 0.6667, 0.2088], ["N", 0.8333, 1.0, 0.2088], ["N", 0.6667, 0.1667, 0.2088], ["N", 0.8333, 0.5, 0.2088], ["N", 0.0, 0.8333, 0.2088], ["N", 1.0, 0.3333, 0.2088], ["H", 0.3333, 1.0, 0.2281], ["H", 0.1667, 0.1667, 0.2281], ["H", 0.3333, 0.5, 0.2281], ["H", 0.5, 0.8333, 0.2281], ["H", 0.6667, 0.6667, 0.2281], ["H", 0.6667, 0.1667, 0.2281], ["H", 0.8333, 0.5, 0.2281], ["H", 0.0, 0.8333, 0.2281], ["H", 1.0, 0.3333, 0.2281], ["N", 0.0787, 0.8323, 0.8772], ["B", 0.7342, 0.9889, 0.9524], ["Ba", 0.1484, 0.1079, 0.6384], ["Ba", 0.6035, 0.1851, 0.8255], ["Ba", 0.6298, 0.4319, 0.9341], ["B", 0.1896, 0.9169, 0.8908], ["B", 0.0913, 0.8187, 0.654], ["O", 0.9505, 0.9324, 0.8991], ["O", 0.6713, 0.5605, 0.604], ["Ba", 0.9667, 0.3992, 0.5937], ["Ba", 0.1557, 0.149, 0.9194], ["O", 0.4706, 0.7229, 0.8539], ["O", 0.2853, 0.9965, 0.9062], ["O", 0.0896, 0.3518, 0.721], ["O", 0.2089, 0.9391, 0.7768], ["B", 0.62, 0.9082, 0.7378], ["B", 0.0498, 0.1726, 0.5782], ["Ba", 0.955, 0.796, 0.942], ["N", 0.7516, 0.7007, 0.8196], ["O", 0.4696, 0.642, 0.927], ["Ba", 0.4013, 0.8548, 0.9308], ["N", 0.8966, 0.1862, 0.8954], ["O", 0.3733, 0.6685, 0.9656], ["B", 0.8768, 0.0526, 0.665], ["O", 0.3343, 0.4178, 0.7807], ["O", 0.3692, 0.2775, 0.669], ["Ba", 0.0405, 0.2128, 0.8453], ["O", 0.6942, 0.8678, 0.9651], ["O", 0.9387, 0.6421, 0.8151], ["O", 0.8684, 0.9453, 0.6497], ["B", 0.6602, 0.5526, 0.5785], ["O", 0.4785, 0.3353, 0.7244], ["N", 0.3831, 0.2519, 0.6108], ["B", 0.1218, 0.6699, 0.9553], ["B", 0.2245, 0.4441, 0.7851], ["O", 0.7845, 0.6085, 0.5643], ["O", 0.3308, 0.1495, 0.5654], ["O", 0.5427, 0.0505, 0.5662], ["O", 0.2282, 0.5573, 0.7731], ["N", 0.77, 0.2739, 0.5583], ["Ba", 0.9317, 0.8075, 0.5949], ["B", 0.794, 0.5957, 0.8114], ["B", 0.6688, 0.1594, 0.9642], ["O", 0.8125, 0.3558, 0.9009], ["B", 0.4346, 0.6055, 0.9514], ["N", 0.3901, 0.5187, 0.6603], ["O", 0.8317, 0.2795, 0.8588], ["O", 0.528, 0.0648, 0.7737], ["B", 0.4283, 0.8022, 0.8454], ["Ba", 0.9378, 0.6501, 0.7082], ["B", 0.3853, 0.4001, 0.6655], ["O", 0.6394, 0.5587, 0.7053], ["O", 0.0238, 0.6707, 0.6578], ["O", 0.5201, 0.7833, 0.6053], ["O", 0.3495, 0.2389, 0.9638], ["Ba", 0.307, 0.7978, 0.7525], ["N", 0.7138, 0.9806, 0.9248], ["N", 0.7048, 0.0269, 0.7509], ["Ba", 0.4171, 0.2275, 0.773], ["Ba", 0.9383, 0.4561, 0.7854], ["Ba", 0.1271, 0.4419, 0.6728], ["O", 0.5305, 0.0512, 0.9658], ["O", 0.7672, 0.184, 0.7872], ["B", 0.8402, 0.2768, 0.8844], ["O", 0.3656, 0.1851, 0.8285], ["O", 0.532, 0.4963, 0.5664], ["Ba", 0.8083, 0.5076, 0.8597], ["Ba", 0.4936, 0.5024, 0.8221], ["O", 0.6767, 0.1966, 0.6011], ["B", 0.8394, 0.8405, 0.8202], ["Ba", 0.3867, 0.5165, 0.734], ["Ba", 0.3114, 0.8512, 0.5992], ["B", 0.6585, 0.1731, 0.5756], ["O", 0.7762, 0.6037, 0.9664], ["O", 0.6671, 0.3614, 0.696], ["O", 0.1351, 0.6036, 0.6255], ["O", 0.6975, 0.297, 0.9662], ["O", 0.1205, 0.8652, 0.6295], ["O", 0.3897, 0.8848, 0.8377], ["B", 0.3629, 0.2059, 0.5876], ["Ba", 0.9906, 0.3792, 0.9355], ["O", 0.903, 0.446, 0.6391], ["Ba", 0.6542, 0.7702, 0.8911], ["N", 0.4545, 0.4924, 0.9628], ["O", 0.0093, 0.1764, 0.6024], ["O", 0.5218, 0.3396, 0.8602], ["O", 0.1133, 0.9001, 0.6744], ["B", 0.6626, 0.0919, 0.7712], ["O", 0.0054, 0.1603, 0.6734], ["O", 0.2706, 0.2486, 0.8638], ["O", 0.1848, 0.8041, 0.9659], ["O", 0.6477, 0.8314, 0.5671], ["O", 0.1602, 0.5915, 0.7141], ["N", 0.5356, 0.7979, 0.7243], ["O", 0.1187, 0.796, 0.5676], ["O", 0.0291, 0.5535, 0.9691], ["B", 0.332, 0.3556, 0.9631], ["O", 0.1089, 0.8678, 0.7352], ["O", 0.1283, 0.3013, 0.5659], ["O", 0.1971, 0.3374, 0.9637], ["N", 0.377, 0.6892, 0.5685], ["O", 0.7527, 0.0499, 0.67], ["O", 0.8341, 0.6891, 0.8939], ["O", 0.1364, 0.6565, 0.9305], ["B", 0.5142, 0.7687, 0.5789], ["Ba", 0.9554, 0.1077, 0.7761], ["Ba", 0.7353, 0.0056, 0.6156], ["B", 0.8061, 0.0842, 0.9101], ["B", 0.9518, 0.8186, 0.8889], ["Ba", 0.6253, 0.3531, 0.638], ["O", 0.1522, 0.0857, 0.7528], ["B", 0.1503, 0.9592, 0.7555], ["Ba", 0.1474, 0.905, 0.8246], ["O", 0.1125, 0.3548, 0.8004], ["Ba", 0.3809, 0.504, 0.6052], ["Ba", 0.6231, 0.7516, 0.6805], ["Ba", 0.7688, 0.2072, 0.7101], ["O", 0.9418, 0.4437, 0.7345], ["O", 0.0061, 0.0439, 0.5667], ["B", 0.0671, 0.4627, 0.7249], ["B", 0.0201, 0.5751, 0.6394], ["N", 0.7822, 0.1288, 0.964], ["B", 0.5933, 0.4154, 0.7084], ["B", 0.3843, 0.253, 0.8521], ["O", 0.0269, 0.0174, 0.9628], ["N", 0.9329, 0.9757, 0.8207], ["Ba", 0.1861, 0.1085, 0.7057], ["N", 0.695, 0.4511, 0.8072]]}, "definitions": "The barrier for holes is the channel's valence edge less the insulator's, and that for electrons is the insulator's conduction edge less the channel's. By our own rule, the glass's valence edge passes over one filled level for every 20 anions, which in oxides usually puts it 0.2 to 0.7 eV under the highest, and with nitrogen can put it further. Its conduction edge passes over up to as many empty levels that are spread over fewer than ten atoms.", "run_times": ["r²SCAN and HSE06 on the channel's crystal (4 atoms): 11 s on 16 vCPUs (Intel Xeon).", "melt, quench and vibrations of the glass with PET-MAD, 6 runs (111 atoms): 1,633 to 2,477 s each on 4 vCPUs (AMD EPYC).", "r²SCAN relaxation of the glass in the DFT code, 6 runs (111 atoms): 252 to 804 s each on 16 vCPUs (AMD EPYC, Intel Xeon).", "levels of the glass in the DFT code, once with HSE06 and twice with dielectric-dependent PBE0, 6 runs (111 atoms): 382 to 798 s each on 16 vCPUs (Intel Xeon).", "melt and quench of the insulator on the channel with PET-MAD, 10 runs (296 atoms): 1,240 to 1,896 s each on 16 vCPUs (AMD EPYC).", "r²SCAN relaxation of the stack in the DFT code, 10 runs (386 atoms): 571 to 1,729 s each on 16 vCPUs (AMD EPYC, Intel Xeon)."]}